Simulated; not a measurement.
{"formula": "Cd2Al2Se5", "space_group": "P2_1", "property": "relaxed structure and formation energy", "method": {"name": "r²SCAN+rVV10", "program": "dft"}, "notes": ["A learned potential took the relaxation's first steps, and DFT finished it. No distortion of lower symmetry was looked for, except any that an order of spins or orbitals brings, so the crystal may be unstable against one.", "The hull is built from a list of measured and predicted phases of these elements, in the same method. Most of those were relaxed by a learned potential and then loosely by DFT, which in a few left the potential's cell as it was.", "A label such as Cd1 counts that element's sites, in the structure's order.", "The formation energy is relative to hcp Cd, fcc Al and trigonal Se.", "Our list of phases has no other structure of this formula, so none was compared.", "The gap in r²SCAN+rVV10 is typically 20 to 30% too narrow, by our tests."], "structure": {"cell": {"a": 7.046, "b": 6.576, "c": 10.602, "beta": 109.27}, "sites": [["Cd", "2a", 0.0665, 0, 0.3247], ["Cd", "2a", 0.1588, 0.517, 0.1244], ["Al", "2a", 0.3474, 0.5187, 0.5083], ["Al", "2a", 0.4717, 0.011, 0.1009], ["Se", "2a", 0.0511, 0.602, 0.3308], ["Se", "2a", 0.1438, 0.1104, 0.1012], ["Se", "2a", 0.2931, 0.659, 0.7043], ["Se", "2a", 0.3608, 0.1523, 0.5285], ["Se", "2a", 0.502, 0.6466, 0.1022]], "relaxed_in": "r²SCAN+rVV10", "before_relaxation": {"source": "a guess, made by putting other elements into another crystal's structure, and relaxing or resizing it with learned potentials", "space_group": "P2_1", "cell": {"a": 7.097, "b": 6.622, "c": 10.672, "beta": 109.24}, "sites": [["Cd", "2a", 0.0692, 0, 0.3216], ["Cd", "2a", 0.1551, 0.518, 0.1228], ["Al", "2a", 0.3472, 0.5171, 0.5084], ["Al", "2a", 0.4741, 0.0111, 0.1011], ["Se", "2a", 0.0553, 0.6043, 0.3306], ["Se", "2a", 0.1469, 0.1128, 0.1004], ["Se", "2a", 0.2905, 0.6532, 0.7037], ["Se", "2a", 0.3605, 0.1515, 0.5253], ["Se", "2a", 0.4971, 0.6472, 0.1004]]}}, "values": {"formation_energy_eV_per_atom": -0.9, "energy_above_hull_meV_per_atom": 4, "cohesive_energy_eV_per_atom": 3.53, "band_gap_eV": 2.32, "gap_is_direct": true, "least_direct_gap_eV": 2.32, "density_g_per_cm3": 4.82, "volume_Å3_per_atom": 25.76, "magnetic_order": "none", "dimensions_of_bonding": 3, "is_polar": true, "nearest_neighbours_Å": {"Al–Se": 2.37, "Cd–Se": 2.6}, "neighbours": {"Cd1 and Cd2": "4 Se at 2.60 to 2.70 Å [CdSe₄ tetrahedron, angles 99 to 122°]", "Al1 and Al2": "4 Se at 2.37 to 2.42 Å [AlSe₄ tetrahedron, angles 104 to 113°]", "Se1": "1 Al at 2.37 Å and 2 Cd at 2.60 and 2.62 Å", "Se2": "1 Al at 2.40 Å and 3 Cd (1 at 2.68 and 2 at 2.70 Å)", "Se3, Se4 and Se5": "2 Al at 2.38 to 2.42 Å and 1 Cd at 2.65 to 2.66 Å"}, "shortest_distances_of_other_pairs_Å": {"Cd–Al": 3.84, "Al–Al": 3.91, "Cd–Cd": 3.99}, "lowest_mixture_of_other_formulas": [{"formula": "CdAl2Se4", "space_group": "I-4", "share_of_atoms": 0.778, "formation_energy_eV_per_atom": -0.955, "structure_is_from": "the Materials Project"}, {"formula": "CdSe", "space_group": "P6_3mc", "share_of_atoms": 0.222, "formation_energy_eV_per_atom": -0.726, "structure_is_from": "the Materials Project"}], "energy_above_that_mixture_meV_per_atom": 4}, "notes_on_the_results": {"notes": ["Through its 4 Se, Cd1 shares corners with 3 Cd (Cd–Se–Cd 100 to 113°) and 6 Al. Through its 4 Se, Cd2 shares corners with 5 Cd (Cd–Se–Cd 100 to 113°) and 5 Al. Through its 4 Se, Al1 shares corners with 5 Cd and 3 Al (Al–Se–Al 109 to 111°). Through its 4 Se, Al2 shares corners with 6 Cd and 3 Al (Al–Se–Al 109 to 114°).", "The relaxed crystal is itself among the listed phases, one built by analogy with a form of Cd₂Ga₂Se₅.", "No moments survive from a start with parallel spins.", "The band gap is direct, at Γ."], "on_the_method": {"known_error": "On compounds with a large volume per atom in our tests, it missed measured formation enthalpies by 0.06 eV per atom and volumes by 1.7% on average. Its competing phases and elements may have used any of our builds. Put on one zero, their energies agreed within 0.13 meV per atom in nine of ten, but about one magnetic run in fifty ended in another state."}}, "run_times": {"relaxation_and_ground_state": ["The learned potential PET-MAD, first guess at the structure, which DFT may not use (18 atoms): 12 s on 4 vCPUs (AMD EPYC).", "r²SCAN+rVV10 single point, 2 runs (18 atoms): 14 s (24 k-points, spin-polarised) and 27 s (90 k-points) on 16 vCPUs (Intel Xeon).", "r²SCAN+rVV10 relaxation (18 atoms, 24 k-points, 6 steps): 18 s on 16 vCPUs (Intel Xeon).", "r²SCAN+rVV10 single point with band energies, 2 runs (18 atoms, 24 k-points): 17 s (bands at 73 k-points) and 17 s (bands at 11 k-points) on 16 vCPUs.", "Together these used 26 vCPU-minutes."]}}